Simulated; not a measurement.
{"formula": "GaMoO3", "space_group": "C2/c", "property": "orbital make-up of the electronic states", "method": {"name": "r²SCAN+U (U = 2.7 eV on Mo), with Löwdin's projections of the states", "program": "our DFT code", "known_error": "In our tests on eleven compounds of Cr to Ni, VASP's U, which acts on other orbitals than our DFT code's, gave the d states 1 to 9 points more of the valence edge, in one made the lowest empty state another band's, and moved the d states' centre up by up to 0.4 eV and the anion's p down by up to 0.6 in the five where those were compared, while another choice of orbitals often changes a share by 10 to 60% of itself."}, "notes": ["Our DFT code projects the states on free atoms' orbitals, made orthogonal by Löwdin's method, and our own script averages over energy, so counts and shares are approximate.", "A shell's centre is the mean energy of the middle 80% of its filled states, over all its element's atoms, and its marks are the means around their 10% and 90% points. Its count includes its share of the bonds, so a formally empty shell has one too.", "What a shell has below the lowest energy that is counted, as in the 2s bands of N, O and F, is left out, so its count can be short.", "Energies are from the valence-band top, and states are counted down to −12 eV, or −17 for Ga 4s. A shell may have gaps between its marks, so its centre is a mean and needn't be a level. Weight in a distant band can pull a mark far out, and the centre too.", "The U lowers the filled states of the shell that it acts on and raises the empty ones, so these figures depend on its size.", "The shares of the highest filled and the lowest empty state are means over any states that are degenerate with them. Those within 0.3 eV can differ, since a flatter band nearby can outweigh that state.", "The remaining notes are on the crystal's structure and ground state.", "The gap in r²SCAN+U may be too narrow, but a U on Mo or W can also open a gap in a crystal that is really a metal.", "r²SCAN+U can choose the wrong magnetic order, or give one to a crystal that really has none."], "caution": "Some of these results are doubtful; see the notes after them.", "values": {"filled_shells": {"Ga 4s": {"electrons_per_atom": 0.5, "centre_eV": -7.2, "lower_mark_eV": -8.1, "upper_mark_eV": -3.8}, "Ga 4p": {"electrons_per_atom": 0.7, "centre_eV": -5.07, "lower_mark_eV": -6.6, "upper_mark_eV": -2.7}, "Mo 4d": {"electrons_per_atom": 4.0, "centre_eV": -2.92, "lower_mark_eV": -6.3, "upper_mark_eV": -0.4}, "O 2p": {"electrons_per_atom": 5.0, "centre_eV": -4.15, "lower_mark_eV": -6.6, "upper_mark_eV": -1.9}}, "shares_within_0.3_eV_of_the_valence_band_top_percent": {"Mo 4d": 51, "O 2p": 43, "Ga 4p": 2, "Ga 4s": 1, "the rest": 3}, "shares_within_0.3_eV_of_the_conduction_band_bottom_percent": {"Ga 4s": 26, "O 2p": 7, "Mo 4d": 3, "Ga 4p": 3, "the rest": 60}, "shares_of_the_highest_filled_state_percent": {"Mo 4d": 51, "O 2p": 45, "Ga 4p": 1, "Ga 4s": 1, "the rest": 3}, "shares_of_the_lowest_empty_state_percent": {"Ga 4s": 26, "O 2p": 5, "Mo 4d": 2, "Ga 4p": 1, "the rest": 66}}, "structure": {"cell": {"a": 10.967, "b": 9.061, "c": 5.73, "beta": 114.02}, "sites": [["Ga", "8f", 0.2029, 0.0814, 0.1859], ["Mo", "4e", 0, 0.4068, 0.25], ["Mo", "4e", 0, 0.7631, 0.25], ["O", "8f", 0.1081, 0.2515, 0.1519], ["O", "8f", 0.1114, 0.4129, 0.6647], ["O", "8f", 0.1476, 0.0665, 0.8333]], "relaxed_in": "r²SCAN+U (U = 2.7 eV on Mo)", "starting_structure": "a calculated one from the Alexandria database"}, "ground_state": {"method": "r²SCAN+U", "program": "our DFT code", "energy_above_hull_meV_per_atom": 92, "magnetic_order": "antiferromagnetic"}, "notes_on_the_results": {"notes": ["The rest of the states lies in shells that aren't named, such as most elements' outer s, or in no orbital, as between the atoms. At the conduction-band bottom it is so large that the named shells are a poor description. Most metals' empty p shells aren't projected on, so their neighbours' counts and shares take in part of that weight.", "The remaining notes are on the crystal's structure and ground state.", "The crystal lies 92 meV per atom above another structure of this formula, one from our own calculations in space group C2/m.", "In its magnetic order, a distortion strains the crystal by up to 0.8% and shifts atoms by up to 0.03 Å, which is averaged out in the structure that is given.", "A U works against bonds between atoms of Mo or W, and favours moments in their place: in our tests with r²SCAN, it removed the pairs of MoO₂'s measured structure, and took the real La₂Mo₂O₇ from 9 to 67 meV per atom above the hull. Here such atoms have moments and lie near enough to bond, so those moments, the structure and any gap may be false, and the crystal may seem more stable than it is."]}, "run_times": {"this_property": ["Our DFT code, r²SCAN+U single point with density of states (40 atoms, 48 k-points, 432-point k-mesh for the density of states, spin-polarised): 4.4 min on 16 vCPUs (AMD EPYC)."]}}